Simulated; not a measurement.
{"formula": "Y3PdPtAgIn3", "space_group": "P-6", "property": "Bader charges", "method": {"name": "r²SCAN, with Bader's analysis of the density", "program": "our DFT code", "known_error": "In our tests on over 100 crystals, our DFT code's and VASP's mean charges of an element differed by 0.01 e in the median, and by about 0.3 e at most, in perchlorates, where our DFT code's match a calculation with all the electrons."}, "notes": ["A Bader charge is not an oxidation state: in a salt it's usually smaller, and in an alloy it also counts how the atoms share the space.", "Our own script averages the atoms' charges, and gives any maximum of the density on a bond between two like atoms of a non-metal or metalloid to those atoms.", "Electrons between the atoms, as in an electride, count as an atom's unless the density has a maximum there.", "The values leave out spin–orbit coupling."], "structure": {"cell": {"a": 7.812, "c": 3.765}, "sites": [["Y", "3j", 0.0794, 0.3412, 0], ["Pd", "1b", 0, 0, 0.5], ["Pt", "1d", "1/3", "2/3", 0.5], ["Ag", "1e", "2/3", "1/3", 0], ["In", "3k", 0.3953, 0.327, 0.5]], "relaxed_in": "r²SCAN", "starting_structure": "a calculated one from the Open Quantum Materials Database"}, "values": {"mean_charges_e": {"Y": 1.7, "Pd": -1.45, "Pt": -1.94, "Ag": -0.89, "In": -0.27}, "mean_basin_volumes_Å3": {"Y": 15.8, "Pd": 26.7, "Pt": 29.1, "Ag": 22.6, "In": 24.4}}, "ground_state": {"method": "r²SCAN", "program": "our DFT code", "energy_above_hull_meV_per_atom": 0, "magnetic_order": "none"}, "run_times": {"this_property": ["Our DFT code, r²SCAN single point with Bader charges (9 atoms, 637 k-points): 46 s on 4 vCPUs (AMD EPYC)."]}}